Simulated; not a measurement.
{"formula": "La2Ni2In3", "space_group": "C2/m", "property": "optical response and colour of a metal", "method": {"name": "r²SCAN", "program": "dft", "known_error": "In our tests on 21 metals, its reflectance near 633 nm missed the measured one by 4 percentage points in the median, but by 19 to 28 in copper, TiN and AuAl₂, and in an earlier test by 38 in VN."}, "notes": ["The spectrum is that of independent particles, without local fields or spin–orbit coupling. The free electrons' damping isn't calculated, but taken as 0.1 eV. The transitions between bands are smeared by 0.1 eV, and their lifetimes, which would smooth peaks and dips, are left out.", "A reflectance is a flat surface's at normal incidence, and the colour is that of its mirror reflection in daylight. They and ε are means over polarisations. The film is free-standing and has that mean ε, and the sunlight is AM1.5G. The sphere is far smaller than the wavelength, and a value for a range is a mean over photon energy.", "r²SCAN misplaces the f levels of La, so the transitions from or to them are unreliable.", "The lowest plasmon is taken as the first energy at which ε₁ rises through zero with an ε₂ under 2, or under 5 if that zero is sharp. The strongest peak of energy loss can lie far higher. Over 8 eV ε₁ often grazes zero, so the plasmon can be many eV wide, and another zero could have counted. Its energy hasn't been tested against measurement."], "structure": {"cell": {"a": 10.734, "b": 4.374, "c": 7.507, "beta": 116.44}, "sites": [["La", "4i", 0.3577, 0, 0.2103], ["Ni", "4i", 0.3601, 0, 0.7954], ["In", "2a", 0, 0, 0], ["In", "4i", 0.1379, 0, 0.4443]], "relaxed_in": "r²SCAN", "starting_structure": "a calculated one from the Alexandria database"}, "values": {"unscreened_plasma_energy_of_free_electrons_eV": 3.42, "least_unscreened_plasma_energy_over_polarisations_eV": 3.19, "polarisation_of_plasmon_and_onset": "in the direction in which the crystal conducts best", "lowest_plasmon_eV": 12.08, "interband_onset_eV": null, "reflectance_percent": {"450 nm": 51, "550 nm": 55, "633 nm": 58, "650 nm": 58}, "permittivity_at_633_nm": {"ε1": -4.4, "ε2": 22}, "interband_ε2": {"0.5 eV": 81, "0.75 eV": 47, "1 eV": 34, "1.25 eV": 29, "1.5 eV": 24, "2 eV": 21, "3 eV": 12, "5 eV": 7.3}, "plasmonic_quality_−ε1/ε2_at_633_nm": 0.2, "colour_CIELAB": {"L*": 79, "a*": 1, "b*": 4, "C*": 4}, "sunlight_absorbed_by_an_opaque_piece_percent": 41, "daylight_through_a_10_nm_film_percent": 25, "width_of_hyperbolic_range_eV": 0.0, "absorption_of_a_small_sphere_in_water_um2_per_um3": {"400 to 700 nm": 17, "700 to 1350 nm": 5.4}, "mean_interband_ε2_from_800_to_2500_nm": 39}, "ground_state": {"method": "r²SCAN", "program": "dft", "energy_above_hull_meV_per_atom": 74, "magnetic_order": "none"}, "notes_on_the_results": {"notes": ["The free electrons' plasma energy is 3.42 eV (3.8 along c, 3.3 along b and 3.2 perpendicular to the bc plane). The plasmon is given for light polarised in the direction in which the crystal conducts best. That polarisation's ε₁ first rises through zero at 3.23 eV, but with an ε₂ of 12 that is too damped to count as a plasmon. The lowest zero that is sharp, or has little loss, is the plasmon at 12.08 eV.", "For light polarised in the direction in which the crystal conducts best, the ε₂ of the transitions between bands is already over 1 at 0.3 eV, the lowest energy that is looked at, so no onset is given. A clear window, in which it stays under 1 just above the plasmon, is looked for only where the plasmon lies under 5 eV.", "At 633 nm, by axis, ε is −8.9 + 28i at 57° from c, −3.3 + 18i along b and −1.0 + 19i at 31° from a. Depending on the polarisation, the reflectance runs from 54 to 65%, a contrast of 11 points.", "The absorption of a small sphere of it in water has no strong, clear peak between 0.5 and 5 eV, but rises to 73 μm² per μm³ by 5 eV. The sphere's plasmon needs ε₁ near −3.5 and a small ε₂.", "From 3.18 eV to 3.54 eV, ε₁ is negative for one polarisation and positive for another, and that is the widest of several such stretches. But to count as hyperbolic it has to be larger in size than ε₂ in both, and no such range is 0.05 eV wide. Within that stretch it comes nearest at 3.36 eV, where ε is −3.0 + 12i at 52° from a and 0.51 + 12i at 25° from c."]}, "run_times": {"this_property": ["r²SCAN single point with independent-particle optics (7 atoms, 400 k-points, 200-point k-mesh for the optics, 129 bands, k·p interpolation between the k-points): 2.2 min on 4 vCPUs (AMD EPYC)."]}}